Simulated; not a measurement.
{"formula": "CaFe2P2", "space_group": "I4/mmm", "property": "altermagnetism and spin splitting", "method": {"name": "r²SCAN", "program": "dft", "known_error": "Its classing of a given order agreed with a second analysis for all 137 antiferromagnets in our tests, so it is as sure as the calculated order and structure."}, "notes": ["In the calculated order, spins are opposed in half of the Fe–Fe pairs at 2.68 Å and in all at 3.79 Å. The real crystal's pattern can be another.", "The remaining notes are on the crystal's structure and ground state.", "In square sheets of Fe in tetrahedra, r²SCAN gives moments that are too large, and often a gap. Real crystals with such sheets are mostly metals, with smaller moments or, as in FeSe and LiFeAs, no magnetic order.", "r²SCAN can give a metal moments that are too large, or that the real one lacks, and can choose the wrong order."], "caution": "The crystal's structure or ground state is in some doubt; see the notes after the results.", "values": {"is_altermagnet": false, "largest_spin_moment_within_a_sphere_μB": 2.21}, "structure": {"cell": {"a": 3.791, "c": 11.154}, "sites": [["Ca", "2a", 0, 0, 0], ["Fe", "4d", 0, 0.5, 0.25], ["P", "4e", 0, 0, 0.3602]], "relaxed_in": "r²SCAN", "starting_structure": "a measured one from the Crystallography Open Database"}, "ground_state": {"method": "r²SCAN", "program": "dft", "energy_above_hull_meV_per_atom": 0, "magnetic_order": "antiferromagnetic"}, "notes_on_the_results": {"notes": ["It isn't an altermagnet, since a translation takes one spin's atoms to the other's, which makes the two spins' bands the same at every k-point. None of the orders that were searched is one.", "The remaining notes are on the crystal's structure and ground state.", "Its volume ends 8% larger and its cell's c ends 12% longer than in the measured structure from which it began, which is beyond the usual error.", "In its magnetic order, a distortion strains the crystal by up to 1.3%, which is averaged out in the structure that is given."]}}